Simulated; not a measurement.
{"formula": "SrAlSi5O2N7", "space_group": "P1", "property": "electric field gradients and quadrupole couplings", "method": {"name": "r²SCAN", "program": "dft", "known_error": "In our tests on 74 crystals, 83 quadrupole couplings of various elements lay typically 10% from the measured ones, and within 25% four times in five, though small ones can be far off."}, "notes": ["The gradients are for atoms at rest. Vzz is the tensor's principal value of largest size. A coupling is the size of eQVzz/h, for the isotope's tabulated quadrupole moment Q (Stone, IAEA, INDC(NDS)-0833, 2021). A site's number counts its element's sites in the structure's order.", "The remaining notes are on the crystal's structure and ground state.", "The gap in r²SCAN is typically 20 to 30% too narrow, by our tests."], "caution": "Some of these results are doubtful; see the notes after them.", "structure": {"cell": {"a": 4.897, "b": 6.782, "c": 6.814, "alpha": 74.94, "beta": 69.41, "gamma": 68.91}, "sites": [["Sr", "1a", 0, 0, 0], ["Al", "1a", 0.5637, 0.4952, 0.1316], ["Si", "1a", 0.065, 0.2982, 0.3182], ["Si", "1a", 0.2277, 0.8231, 0.4648], ["Si", "1a", 0.2449, 0.4329, 0.8385], ["Si", "1a", 0.5581, 0.1079, 0.518], ["Si", "1a", 0.7322, 0.624, 0.6439], ["O", "1a", 0.3531, 0.7394, 0.2334], ["O", "1a", 0.8157, 0.4651, 0.4758], ["N", "1a", 0.0548, 0.651, 0.6694], ["N", "1a", 0.3768, 0.193, 0.754], ["N", "1a", 0.4328, 0.2638, 0.3018], ["N", "1a", 0.5072, 0.5268, 0.8728], ["N", "1a", 0.5132, 0.8595, 0.5328], ["N", "1a", 0.958, 0.0652, 0.4276], ["N", "1a", 0.9814, 0.4039, 0.0828]], "relaxed_in": "r²SCAN", "starting_structure": "a calculated one from the Materials Project"}, "values": {"sites": {"Sr": {"Vzz_1e21_V_per_m2": -4.14, "asymmetry": 0.67, "isotope": "87Sr", "quadrupole_coupling_size_MHz": 30.6, "highest_NQR_line_MHz": 4.91}, "Al": {"Vzz_1e21_V_per_m2": 0.74, "asymmetry": 0.41, "Vzz_axis": "at 50° to its shortest bond (to O)", "isotope": "27Al", "quadrupole_coupling_size_MHz": 2.64, "highest_NQR_line_MHz": 0.767}, "Si1": {"Vzz_1e21_V_per_m2": 2.35, "asymmetry": 0.81}, "Si2": {"Vzz_1e21_V_per_m2": -0.65, "asymmetry": 0.58}, "Si3": {"Vzz_1e21_V_per_m2": -3.25, "asymmetry": 0.9}, "Si4": {"Vzz_1e21_V_per_m2": -3.89, "asymmetry": 0.29}, "Si5": {"Vzz_1e21_V_per_m2": 2.37, "asymmetry": 0.88}, "O1": {"Vzz_1e21_V_per_m2": 5.33, "asymmetry": 0.18, "isotope": "17O", "quadrupole_coupling_size_MHz": 3.3, "highest_NQR_line_MHz": 0.982}, "O2": {"Vzz_1e21_V_per_m2": 7.92, "asymmetry": 0.51, "isotope": "17O", "quadrupole_coupling_size_MHz": 4.9, "highest_NQR_line_MHz": 1.41}, "N1": {"Vzz_1e21_V_per_m2": -3.74, "asymmetry": 0.23, "isotope": "14N", "quadrupole_coupling_size_MHz": 1.85, "highest_NQR_line_MHz": 1.49}, "N2": {"Vzz_1e21_V_per_m2": 1.97, "asymmetry": 0.71, "isotope": "14N", "quadrupole_coupling_size_MHz": 0.972, "highest_NQR_line_MHz": 0.901}, "N3": {"Vzz_1e21_V_per_m2": -2.11, "asymmetry": 0.79, "isotope": "14N", "quadrupole_coupling_size_MHz": 1.05, "highest_NQR_line_MHz": 0.992}, "N4": {"Vzz_1e21_V_per_m2": -2.36, "asymmetry": 0.8, "isotope": "14N", "quadrupole_coupling_size_MHz": 1.17, "highest_NQR_line_MHz": 1.11}, "N5": {"Vzz_1e21_V_per_m2": -3.83, "asymmetry": 0.39, "isotope": "14N", "quadrupole_coupling_size_MHz": 1.89, "highest_NQR_line_MHz": 1.61}, "N6": {"Vzz_1e21_V_per_m2": -3.62, "asymmetry": 0.13, "isotope": "14N", "quadrupole_coupling_size_MHz": 1.79, "highest_NQR_line_MHz": 1.4}, "N7": {"Vzz_1e21_V_per_m2": -2.23, "asymmetry": 0.95, "isotope": "14N", "quadrupole_coupling_size_MHz": 1.1, "highest_NQR_line_MHz": 1.09}}}, "ground_state": {"method": "r²SCAN", "program": "dft", "energy_above_hull_meV_per_atom": 21, "magnetic_order": "none"}, "notes_on_the_results": {"notes": ["By Löwdin's projections, Al's p orbital along the axis of Vzz holds 0.43 electrons, and the two across it 0.43 each on average. These counts move charge from anions to cations, so they compare only between sites with like neighbours, and to about 0.03 electron. In our tests an imbalance of under 0.2 electron followed the gradient poorly.", "Where the asymmetry is near 1, Vzz's sign and axis say little."]}, "run_times": {"this_property": ["r²SCAN single point with electric field gradients (16 atoms, 240 k-points): 10 s on 16 vCPUs (AMD EPYC).", "r²SCAN single point (16 atoms, 240 k-points): 15 s on 16 vCPUs (AMD EPYC).", "Together these used 6.7 vCPU-minutes."]}}